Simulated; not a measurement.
{"formula": "La2PtAl6Si4", "space_group": "R-3m", "property": "surface energy and work function", "of": {"face": "(1 0 -1 1)", "termination": "La, with Al at 0.90 Å beneath it as cut"}, "method": {"name": "r²SCAN on a slab", "program": "dft", "known_error": "In our r²SCAN tests, work functions were 0.2 eV too low on average and up to 0.7 (37 faces of 16 crystals), and five elements' mean surface energies within 21% of measurement; compounds' are untested."}, "notes": ["The surface stress is rough: in our test on one face of a metal, it went from 0.8 to 1.9 N/m with the mesh and the thickness.", "The cut isn't flat, but goes round some atoms.", "The slab is bare and stoichiometric. A learned potential (PET-OMat) chose its cut and starting positions, from which r²SCAN relaxed it. A reconstruction may have been missed, and no other thickness was tried.", "The values leave out spin–orbit coupling."], "values": {"surface_energy_J_per_m2": 1.23, "work_function_eV": 3.36, "tensile_surface_stress_averaged_over_directions_N_per_m": 0.1, "outer_atoms_move_out_from_slab_middle_A": {"La": -0.21}}, "structure": {"cell": {"a": 4.195, "c": 53.086}, "sites": [["La", "6c", 0, 0, 0.4326], ["Pt", "3a", 0, 0, 0], ["Al", "6c", 0, 0, 0.0476], ["Al", "6c", 0, 0, 0.1842], ["Al", "6c", 0, 0, 0.3193], ["Si", "6c", 0, 0, 0.1365], ["Si", "6c", 0, 0, 0.2695]], "relaxed_in": "r²SCAN", "starting_structure": "a guess, made by putting other elements into another crystal's structure, and relaxing or resizing it with learned potentials", "slab": {"atoms": 39, "thickness_A": 10.9, "surface_cell": {"a": 4.19, "b": 17.86, "gamma": 96.7}}}, "ground_state": {"method": "r²SCAN", "program": "dft", "energy_above_hull_meV_per_atom": 5, "magnetic_order": "none"}, "notes_on_the_results": {"notes": ["The cut breaks 8.1 La–Si (3.07 to 3.13 Å), 5.4 Al–Si (2.51 to 2.57 Å), 2.7 Al–Al (2.85 Å), 2.7 La–Al (3.59 Å) and 2.7 Pt–Al (2.53 Å) bonds per nm², besides 4.0 Al–Al (3.01 to 3.06 Å) contacts, for the two new faces together.", "Another cut of this face gives 1.22 J/m²."]}, "run_times": {"this_property": ["The learned potential PET-OMat, first guess at the structure, which DFT may not use (13 atoms): 7 s on 4 vCPUs (Intel Xeon).", "The learned potential PET-OMat, screening and relaxations of candidate slabs, 5 runs: from 23 s (at most 112 atoms, 1 face) to 4.4 min (at most 112 atoms, 14 faces) on 16 vCPUs, summing to 13 min.", "r²SCAN relaxation in a fixed cell, 4 runs (cell with vacuum): from 8 s (13 atoms, 81 k-points, 4 steps) to 2.0 min (39 atoms, 27 k-points, 6 steps) on 16 vCPUs, summing to 3.6 min.", "r²SCAN single point (13 atoms, 169 k-points, cell with vacuum): 37 s on 4 vCPUs (Intel Xeon).", "r²SCAN single point, 6 runs: from 21 s (13 atoms, 741 k-points) to 2.1 min (39 atoms, 52 k-points, cell with vacuum) on 16 vCPUs, summing to 5.5 min.", "Together these used 6.0 vCPU-hours.", "These runs were for 4 cuts of its faces together."]}}